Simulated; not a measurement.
{"what": "The least recoil energy that knocks O off a surface, as in sputtering and in the ion step of plasma atomic layer etching", "surface": "bare Al(111), then modified (added O: 9 in the cell, or 10.9 per nm²)", "kick": "It's given to the O atom, along the outward normal.", "series": "Other records change the material, its ending, the modifier, its coverage, the kicked atoms or the angle.", "method": "Born–Oppenheimer molecular dynamics in plane-wave PAW DFT, with r²SCAN in VASP, a cutoff of 400 eV and no dipole correction. It has a shifted 2×2 mesh, Gaussian smearing of 0.2 eV, whose free energy it follows, and the PAW files Al and O.", "search": "The kicked atoms are given one common velocity, and the rest start still, at 0 K. Velocity Verlet moves them on VASP's forces, with no thermostat and a time step that keeps each move under about 0.1 Å. As bonds stretch, the electrons are solved again from spin-polarised starts, and a lower state is taken. A trial near the threshold then goes back to about where that state became the lower. The energy that it still gains is added to the outward motion of the kicked atoms and their ligands. A trial ends once the leading atom has turned back, or has come clear, with whatever it carries, by 2.5 Å more than the covalent radii's sum and at least 4 Å, or by 0.8 Å less once it's over the whole slab and pulled by under 0.2 eV/Å. One that does neither in 1.6 ps or 700 steps, or that nears the slab's next image, counts as not leaving. One that is clear counts as leaving if it has energy to spare. That is its kinetic energy along the normal, less the binding that remains and the numerical drift of the total energy, of which a hot molecule, or one with atoms that weren't kicked, is charged only its rise's share. The binding comes from the slab and the fragment calculated apart, each neutral and as it stands. Kicks are tried until one that takes it off and one that doesn't lie within 6%. That assumes that a stronger kick never does less, which can fail where the atom runs into others or can take them with it. Where that seemed likely, a weaker kick was tried too.", "limits": "This is one site and one direction, and counts only the first flight. What leaves is taken to be neutral, and the electrons stay in their lowest state that was found. Their total spin is free to change, which a real flight may be too quick for, and would then cost more. There are no vibrations, which would spread the threshold, and no spin–orbit coupling, which would lower it for a heavy open-shell atom. It isn't the ion energy at which sputtering begins, since an ion passes on only part of its energy, and that has to be turned outwards.", "check_against_measurements": "Three thresholds in r²SCAN were checked against electron-beam damage. A threshold's largest part is the energy to free an atom, which was checked by 24 elements' cohesive energies, without zero-point or spin–orbit terms. In r²SCAN those are a mean of 0.36 eV (6%) off, and the differences between elements 0.51 eV (25%), of which 94% have the right sign. The three thresholds meet the marks that were set beforehand, but those differences miss theirs, of 20%, so a comparison between elemental solids is rough. Its bonds to other elements weren't checked.", "slab": "Al₆₀O₉, over 83 Å². The slab was cut from the bulk crystal, with 5 atomic layers. The lowest 2 are held at the bulk's places. The modified layer is the lowest, in r²SCAN+rVV10 in our DFT code, of those that learned potentials proposed after 10,439 trial structures. A plasma leaves a layer that is less ordered, and often thicker. Its lattice is r²SCAN+rVV10's, from our DFT code. Its free atoms were relaxed in r²SCAN in VASP, to a largest force of 0.03 eV/Å.", "threshold_in_r²SCAN": {"eV": 10.6, "between_eV": [10.4, 10.81], "found": "as the middle of those two kicks, to within 1.9%", "the_O_leaves_just_above_it_as": "O", "ratio_to_the_frozen_removal_energy": 1.25}, "the_kicked_atoms": {"about": "In r²SCAN, before the kick. Bonds are judged by distance, up to 1.25 times the covalent radii's sum, but none is counted between a compound's cations, and only one for an H on a non-metal. Bader's charges scatter by about 0.1 e between like atoms.", "kicked_mass_Da": 16.0, "depth_of_the_O_under_the_highest_atom_Å": 0.02, "bonds_to_the_rest_Å": {"O–Al": [1.78, 1.78, 1.82]}, "Bader_charges_e": {"the_kicked_O": -1.71, "mean_of_the_atoms_that_hold_it": {"Al": 1.77}}}, "frozen_removal_energy": {"about": "The energy to take the kicked atoms far away with every atom frozen, theirs and the slab's, as single points on the r²SCAN structure. The slab and the free atoms are each neutral, and each the lowest that a few starting spins led to. The other methods start from r²SCAN's electronic states, and only rVV10 has long-range dispersion. Nothing relaxes, so it's more than a desorption energy.", "eV": {"r²SCAN": 8.45, "r²SCAN+rVV10": 8.53, "PBEsol": 8.69, "RPBE": 7.72}, "the_methods": "agree that it costs energy", "spread_eV": 0.96, "spread_%_of_r²SCAN's": 11.4, "moments_in_r²SCAN_μB": {"free O": 2, "the slab that is left": 0.0}}, "trials_in_r²SCAN": [{"kick_eV": 10.4, "outcome": "the O turned back", "after_fs": 136, "steps_calculated": 67, "highest_rise_Å": 3.98, "gained_by_changes_of_spin_state_eV": 0.01, "drift_of_the_total_energy_%_of_the_kick": -0.1}, {"kick_eV": 10.81, "outcome": "O leaves", "after_fs": 81, "steps_calculated": 51, "highest_rise_Å": 4.32, "kinetic_energy_along_the_normal_eV": 0.79, "binding_that_remains_eV": 0.36, "spare_eV": 0.42, "gained_by_changes_of_spin_state_eV": 0.02, "drift_of_the_total_energy_%_of_the_kick": 0.1}, {"kick_eV": 11.23, "outcome": "O leaves", "after_fs": 59, "steps_calculated": 45, "highest_rise_Å": 3.82, "kinetic_energy_along_the_normal_eV": 1.63, "binding_that_remains_eV": 0.37, "spare_eV": 1.22, "gained_by_changes_of_spin_state_eV": 0.02, "drift_of_the_total_energy_%_of_the_kick": 0.3}, {"kick_eV": 12.13, "outcome": "O leaves", "after_fs": 54, "steps_calculated": 47, "highest_rise_Å": 4.01, "kinetic_energy_along_the_normal_eV": 2.74, "binding_that_remains_eV": 0.29, "spare_eV": 2.44, "gained_by_changes_of_spin_state_eV": 0.03, "drift_of_the_total_energy_%_of_the_kick": 0.1}], "the_slowest_flight_that_left": {"about": "In r²SCAN, after the kick of 10.81 eV. The rise, the kinetic energy and the pull are along the normal, for the centre of mass of the kicked atoms with any ligands that hung on them, less any that have broken away. Their moment is that within the PAW spheres, which hold only part of it.", "columns": ["fs", "rise_Å", "kinetic_energy_eV", "the_cell's_potential_energy_eV", "pull_back_eV_per_Å", "moment_μB"], "rows": [[4.82, 0.54, 9.37, 1.41, 4.9, 0.0], [10.29, 1.07, 6.36, 4.17, 5.81, 0.0], [15.91, 1.51, 4.05, 6.09, 4.1, 0.59], [24.4, 2.04, 2.67, 7.28, 1.77, 0.99], [34.61, 2.57, 1.89, 8.03, 1.19, 1.14], [44.48, 3.01, 1.46, 8.54, 0.8, 1.23], [57.97, 3.54, 1.11, 8.71, 0.52, 1.28], [73.2, 4.06, 0.88, 8.87, 0.34, 1.32]], "hardest_pull_eV_per_Å": 5.93, "at_a_rise_of_Å": 0.89, "as_O_comes_clear": {"angle_from_the_normal_deg": 13, "kinetic_energy_of_its_sideways_motion_eV": 0.04, "kinetic_energy_of_the_slab_eV": 0.94, "largest_move_of_an_atom_of_the_slab_Å": 1.13}}, "least_energy_of_a_particle_that_could_give_the_kick": {"about": "By the kinematics of one elastic head-on collision, from the r²SCAN threshold. They hold only for one direct hit from behind the atom, as by an electron that has crossed a thin foil, and aren't thresholds for a plasma's ions.", "an_ion_eV": {"He": 16.6, "Ne": 10.7, "Ar": 13.0, "Kr": 19.7, "Xe": 27.4}, "an_electron_keV": 72.2}, "tests_of_the_method": {"The frozen removal energy in r²SCAN on a shifted 4×4 mesh": {"eV": 8.44, "difference_eV": -0.01, "difference_%": -0.1}}, "structure": {"about": "In Å, with atoms counted from 0.", "cell": [[9.77, 0.0, 0.0], [-4.885, 8.461, 0.0], [0.0, 0.0, 24.1]], "symbols": ["Al", "Al", "Al", "Al", "Al", "Al", "Al", "Al", "Al", "Al", "Al", "Al", "Al", "Al", "Al", "Al", "Al", "Al", "Al", "Al", "Al", "Al", "Al", "Al", "Al", "Al", "Al", "Al", "Al", "Al", "Al", "Al", "Al", "Al", "Al", "Al", "Al", "Al", "Al", "Al", "Al", "Al", "Al", "Al", "Al", "Al", "Al", "Al", "Al", "Al", "Al", "Al", "Al", "Al", "Al", "Al", "Al", "Al", "Al", "Al", "O", "O", "O", "O", "O", "O", "O", "O", "O"], "positions": [[-1.628, 2.82, 2.0], [-1.628, 5.64, 2.0], [-4.071, 7.051, 2.0], [0.814, 1.41, 2.0], [0.814, 4.23, 2.0], [3.256, 0.0, 2.0], [3.256, 2.82, 2.0], [3.256, 5.64, 2.0], [0.814, 7.051, 2.0], [5.699, 1.41, 2.0], [5.699, 4.23, 2.0], [8.141, 0.0, 2.0], [-0.814, 1.41, 4.303], [-0.814, 4.23, 4.303], [-3.256, 5.64, 4.303], [1.628, 0.0, 4.303], [1.628, 2.82, 4.303], [-0.814, 7.051, 4.303], [4.071, 1.41, 4.303], [4.071, 4.23, 4.303], [1.628, 5.64, 4.303], [6.513, 0.0, 4.303], [6.513, 2.82, 4.303], [4.071, 7.051, 4.303], [-0.012, -0.012, 6.67], [-0.007, 2.811, 6.683], [-2.453, 4.208, 6.667], [-2.458, 7.023, 6.653], [2.433, 1.402, 6.646], [-0.005, 5.624, 6.67], [4.883, -0.012, 6.646], [4.878, 2.808, 6.658], [2.435, 4.226, 6.686], [2.437, 7.04, 6.683], [7.327, 1.402, 6.686], [4.871, 5.621, 6.667], [-4.083, 7.027, 9.019], [0.824, 1.401, 9.019], [-1.616, 2.808, 9.042], [-1.642, 5.618, 9.019], [3.248, -0.015, 8.96], [0.801, 4.231, 9.032], [0.801, 7.055, 9.019], [5.718, 1.406, 8.982], [3.243, 2.835, 8.982], [3.24, 5.646, 9.042], [8.148, -0.011, 9.032], [5.69, 4.216, 9.024], [-3.279, 5.601, 11.469], [1.701, 0.055, 11.35], [-0.798, 1.401, 11.468], [-0.815, 4.211, 11.465], [-0.803, 7.141, 11.35], [1.705, 2.749, 11.369], [1.612, 5.649, 11.468], [6.413, 0.031, 11.369], [4.067, 1.404, 11.211], [4.076, 4.122, 11.376], [4.055, 7.041, 11.465], [6.416, 2.77, 11.376], [2.407, 7.097, 12.149], [2.438, 4.214, 12.138], [-2.454, 1.398, 12.138], [-0.044, 5.678, 12.13], [0.058, 2.812, 12.149], [0.054, -0.02, 12.13], [2.439, -1.415, 12.1], [-2.466, 4.165, 12.144], [4.84, 5.588, 12.144]], "held_atoms": [0, 1, 2, 3, 4, 5, 6, 7, 8, 9, 10, 11, 12, 13, 14, 15, 16, 17, 18, 19, 20, 21, 22, 23], "kicked_atoms": [63], "direction_of_the_kick": [0, 0, 1], "moves_of_over_0.2_Å_by_the_end_of_the_trial_at_10.81_eV": {"Al 39": [0.07, -0.01, 0.2], "Al 51": [0.02, 0.11, 0.81], "Al 54": [-0.17, 0.13, 1.11], "O 60": [0.12, 0.05, 0.15], "O 63": [0.33, -0.21, 4.32], "O 67": [-0.11, -0.06, 0.18]}}, "run_times": ["r²SCAN relaxation in VASP (69 atoms): 831 s on 32 vCPUs (Intel Xeon).", "single point in VASP (r²SCAN), 7 runs (68 to 69 atoms): 138 to 640 s each on 32 vCPUs (AMD EPYC, Intel Xeon).", "single points of a free atom or molecule in VASP, in several spin states (r²SCAN) (1 atoms): 37 s on 16 vCPUs (AMD EPYC).", "a leg of a r²SCAN trajectory in VASP, 6 runs (69 atoms): 1,174 to 5,042 s each on 32 vCPUs (AMD EPYC, Intel Xeon).", "single points in VASP (r²SCAN, r²SCAN+rVV10, PBEsol, RPBE), 2 runs (68 to 69 atoms): 137 to 721 s each on 32 vCPUs (AMD EPYC, Intel Xeon).", "single points of a free atom or molecule in VASP, in several spin states (r²SCAN, r²SCAN+rVV10, PBEsol, RPBE) (1 atoms): 45 s on 16 vCPUs (AMD EPYC).", "r²SCAN single point in VASP, with Bader's charges by critic2 (69 atoms): 106 s on 32 vCPUs (AMD EPYC)."]}